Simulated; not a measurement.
{"formula": "LiAlSi2O6·H2O", "space_group": "P1", "property": "second-order optical susceptibility", "method": {"name": "r²SCAN perturbation theory to third order, for the electrons at low frequency with the ions held", "program": "The DFT code, with our own scripts for the figures over directions", "known_error": "In our tests on 17 crystals with gaps over 1.5 eV in r²SCAN, a main entry was typically 15% from the one measured with infrared light and at worst 3 times it, in NaNO₂, and small entries were far rougher."}, "notes": ["The response has local fields but no excitons, and keeps r²SCAN's own gap, which is about 5.7 eV on its k-mesh, though a mesh can miss the band edges.", "d is half of χ⁽²⁾, in Voigt's notation with x along a, y along b and z normal to both. Symmetry, and Kleinman's at low frequency, gives the entries that aren't listed, and all change sign in the inverted crystal.", "A powder's d is Kurtz and Perry's root mean square over orientations, which ignores phase matching. The largest d is a size, without its sign.", "Miller's ratio is the powder's d over the cube of the mean linear susceptibility.", "The groups that contain hydrogen are held in one orientation here. In a real crystal such groups often turn or are disordered, which can average their share of the effect away.", "The remaining notes are on the crystal's structure and ground state.", "The gap in r²SCAN is typically 20 to 30% too narrow, by our tests."], "caution": "The crystal's structure or ground state is in some doubt; see the notes after the results.", "values": {"powder_d_pm_per_V": 0.19, "largest_d_with_pump_and_harmonic_polarised_alike_pm_per_V": 0.42, "light_polarised_for_that_d": "at θ = 89° from z and φ = 173° from x", "d_pm_per_V": {"d11": -0.41, "d13": 0.12, "d32": -0.1, "d33": 0.08, "d22": -0.07, "d16": 0.06, "d12": 0.03, "d23": 0.02, "d31": 0.01, "d14": 0.01}, "refractive_indices_for_light_polarised": {"at θ = 54° from z and φ = 92° from x": 1.51, "at θ = 36° from z and φ = −85° from x": 1.52, "at θ = 89° from z and φ = −177° from x": 1.526}, "miller_ratio_pm_per_V": 0.086}, "structure": {"cell": {"a": 4.932, "b": 7.627, "c": 8.593, "alpha": 114.5, "beta": 90.02, "gamma": 90.13}, "sites": [["Li", "1a", 0, 0, 0], ["Li", "1a", 0.4977, 0.7185, 0.386], ["Al", "1a", 0.0086, 0.9348, 0.3195], ["Al", "1a", 0.496, 0.9648, 0.7994], ["H", "1a", 0.2962, 0.3791, 0.217], ["H", "1a", 0.4366, 0.3867, 0.379], ["H", "1a", 0.7936, 0.3356, 0.1704], ["H", "1a", 0.9391, 0.33, 0.0103], ["Si", "1a", 0.4286, 0.3851, 0.8073], ["Si", "1a", 0.5089, 0.8082, 0.0793], ["Si", "1a", 0.9305, 0.3687, 0.5957], ["Si", "1a", 0.9962, 0.7742, 0.5921], ["O", "1a", 0.0319, 0.1793, 0.4408], ["O", "1a", 0.1127, 0.4141, 0.7668], ["O", "1a", 0.3173, 0.8252, 0.6113], ["O", "1a", 0.3307, 0.8384, 0.2468], ["O", "1a", 0.3727, 0.9137, 0.9687], ["O", "1a", 0.457, 0.43, 0.2885], ["O", "1a", 0.4536, 0.2076, 0.858], ["O", "1a", 0.5337, 0.5772, 0.9658], ["O", "1a", 0.612, 0.3544, 0.64], ["O", "1a", 0.8112, 0.8936, 0.1378], ["O", "1a", 0.8403, 0.9011, 0.7698], ["O", "1a", 0.869, 0.8131, 0.4351], ["O", "1a", 0.9568, 0.2873, 0.1012], ["O", "1a", 0.9549, 0.5461, 0.54]], "relaxed_in": "r²SCAN", "starting_structure": "a measured one from the Crystallography Open Database"}, "ground_state": {"method": "r²SCAN", "program": "dft", "energy_above_hull_meV_per_atom": 2, "magnetic_order": "none"}, "notes_on_the_results": {"notes": ["The remaining notes are on the crystal's structure and ground state.", "Learned potentials relaxed some other structures of this formula and put them higher, and DFT didn't calculate them, so one may still be lower."]}, "run_times": {"this_property": ["r²SCAN DFPT Raman tensors and χ⁽²⁾ with their ground state (26 atoms, 16 k-points, 45-point k-mesh for the density and further k-points of its own for the field's response): 2.5 min on 16 vCPUs (Intel Xeon)."]}}